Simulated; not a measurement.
{"step": "Rh(acac)(CO)2* + O* → Rh(CH3C(O)CHC(CH2)O)(CO)2* + OH*", "covered_by": "O*, 8 in the cell, or 5.1 a nm²", "abbreviations": {"acac": "acetylacetonate, C5H7O2"}, "face": "Rh(111)", "about": "Part of a network of reactions for the thermal atomic layer deposition of Rh on itself. The slab was cut from the crystal at rev-vdW-DF2's lattice (a = 3.811 Å), and is 6.6 Å thick, with its lowest 50% of atoms held. In rev-vdW-DF2's tests of this slab with Cl, CO and an adatom, a finer k-mesh than the energies' moved an energy of adsorption by up to 0.01 eV (0.6%), a wider cell (where the site was the same) by 0.04 eV (2.1%), and more held layers by 0.06 eV (3.0%), where the percentages are of those energies' mean size. The clean slab has no moment in rev-vdW-DF2, but r²SCAN+rVV10 has a magnetic state that is 3 meV an atom lower, which isn't used.", "method": "Plane-wave PAW DFT in our DFT code. rev-vdW-DF2 made the structures and vibrations, from starts that learned potentials proposed, and r²SCAN+rVV10, optB88-vdW and RPBE are single points on those structures. optB88-vdW is close kin to rev-vdW-DF2, so their agreement shows little. RPBE has no dispersion, so it binds large fragments too weakly, to the slab and to each other. A star marks what is adsorbed. Energies are electronic, with no zero-point energy unless they say so. PET-MAD ran with D3 dispersion. The slab is Rh100, with its lowest 50 atoms held, in a cell of 1.57 nm² by 25 Å, with a dipole correction. Its k-mesh is 2×2 shifted for structures and 3×3 for energies, which are extrapolated from a Gaussian smearing of 0.2 eV. Each energy had a search for lower electronic states. rev-vdW-DF2's also tested for a magnet, and the other methods have spin only where it found one. In a bond or a structure the slab's atoms are marked (s) and the layer's (l), and z is from the slab's highest atom under the layer alone. Atoms count as bonded within 1.22 times the sum of their covalent radii plus 0.1 Å, and hollows of different stacking aren't told apart. Wavenumbers are with the slab held still, so by the reduced mass the stretch of a bond to one of its atoms is too low, by up to about half where that atom is much the lighter. The layer is held still too, so the stretch of a heavy atom's bond to one of its light atoms can be several times too low. The layer's copies are spectators, and whatever the equation names is added to them. Every structure has that same count, which stay whole on the slab but are arranged anew, and its energy is taken against the layer alone, as its own search arranged it, which needn't be the lowest way. What is added can squeeze the spectators into the rest of a small cell, which can cost more than on a wide face at this coverage. Only a metal atom that is added, bare or in a complex, may bond to spectators, and not if one of its ligands is their like. Any other bond to one counts as another species, and so as another step. Whether such a layer would form, or last at a process's temperature, isn't tested here. Each reactant and product is at its lowest found, in a cell of its own with the whole layer. But Rh(acac)(CO)2* was sought by landing the free molecule, so a lower form may lie behind a barrier. A path may pass through such a form, and the values still count from the given one.", "the_layer_alone_in_rev-vdW-DF2": {"copies_by_their_bonds": {"O to 3 Rh": 8}}, "search": "The learned potential PET-MAD began 18 scans and 40 guesses with the bonds half made, tried tops in 64 further arrangements of the spectators, and refined the lowest. DFT tried 3 of its lowest paths, and a lower one may exist. Moves between sites, of the spectators too, are taken to be faster than the step.", "known_errors": ["Against 15 barriers of small molecules on Ru, Rh, Ir and NiAl, derived from measurements (three are those of functionals that match molecular beams, one of them RPBE), the mean absolute error was 0.41 eV (46% of the mean size) in rev-vdW-DF2, 0.50 (55%) in r²SCAN+rVV10, 0.35 (39%) in optB88-vdW and 0.16 (18%) in RPBE. On average rev-vdW-DF2 put the 7 from the gas 0.56 eV (77%) too low, the 5 splittings on the surface 0.29 eV (31%) too low and the 3 recombinations 0.28 eV (22%) too high. In rev-vdW-DF2, 29 differences between them of over 0.2 eV (0.87 on average) were 58% off, and 86% had the right sign. So rev-vdW-DF2 missed our pass mark (0.2 eV and 25%, with differences under 50% off and 85% right in sign). RPBE met it. Trends between faces are barely tested. No measured case had a halogen, a precursor or a large ligand, or was on Mo or a silicide.", "In all 26 whole reactions that were checked against tabulated enthalpies (of metal halides, carbonyls and RuO₄), all four methods put the way from the gaseous precursor to the film too far uphill, by a mean 1.6 to 1.9 eV a molecule (47% to 57% of the mean size). Their spread doesn't show this error, and how it's shared among the steps is unknown.", "That check is of clean faces. Among spectators only two values were checked, water's binding among O on Ru and CO's barrier to burning among O on Rh (with 0.44 of a layer, against the measured 0.5), and the mean absolute error was 0.18 eV (20% of the mean size) in rev-vdW-DF2, 0.33 (37%) in r²SCAN+rVV10, 0.18 (21%) in optB88-vdW and 0.27 (30%) in RPBE. These are too few for a pass.", "A lower arrangement may exist. A fragment that is no step's reactant has seldom had such a start.", "Of 161 random states and tops on covered faces, a search twice as long from another seed found one lower by over 0.1 eV for 29 (18%), by 1.12 eV at most, and only a higher one for 25. It found one for 1 of the 2 that had none.", "In 14 random cases with no spin in the narrower cells, VASP's r²SCAN+rVV10 gave the saddles' heights over their two ends within 0.008 eV of this program's on average (1.0% of their mean size), and 0.04 eV at worst."], "outcome": "The top is a saddle that was converged on DFT's forces, with a negative curvature along its mode. DFT relaxations from its two sides gave the structures before and after it. Those could stop at 0.05 eV/Å, so either may be a shelf and no true minimum.", "top_above_the_reactants_eV": {"covered": {"rev-vdW-DF2": 1.01, "r²SCAN+rVV10": 0.98, "optB88-vdW": 1.05, "RPBE": 1.24, "range": "0.26 eV, 24% of their mean size (0.07 eV without RPBE)"}, "clean": {"rev-vdW-DF2": 0.93, "r²SCAN+rVV10": 0.97, "optB88-vdW": 0.93, "RPBE": 0.96}}, "rise_of_the_top_from_the_clean_face_eV": {"rev-vdW-DF2": 1.34, "r²SCAN+rVV10": 1.28, "optB88-vdW": 1.3, "RPBE": 1.63, "range": "0.35 eV, 25% of their mean size (0.06 eV without RPBE)", "signs": "agree"}, "rates": {"about": "By transition-state theory, at kT/h over the highest in free energy of the top and the two sides, with no tunnelling, diffusion or count of equivalent paths. Where two fragments meet, a constant is per site, and is to be multiplied by both coverages. The adsorbate's atoms vibrate harmonically on a rigid slab, with imaginary modes and those under 50 cm⁻¹ raised to that, which understates the entropy of what is loosely bound. They leave out the layer's own vibrations and the entropy of its arrangements. The products apart have no energy here, so no rise to them is counted.", "°C": [200, 300, 400], "forward": {"rev-vdW-DF2_zero_point_change_to_the_top_eV": -0.15, "rev-vdW-DF2_prefactor_over_the_top_at_300_°C_per_s": "1.1e+12", "log10_rate_constant_per_s": {"rev-vdW-DF2": [2.9, 4.5, 5.7], "r²SCAN+rVV10": [3.2, 4.8, 5.9], "optB88-vdW": [2.5, 4.2, 5.4], "RPBE": [0.4, 2.4, 3.9], "range": [2.8, 2.4, 2.0], "range_without_RPBE": [0.7, 0.6, 0.5]}}}, "in_rev-vdW-DF2": {"apart": {"Rh(acac)(CO)2*": "Rh to 3 Rh; C to 1 Rh (×3)", "O*": "O to 3 Rh"}, "along_the_path": {"before": {"eV_against_the_top_on_the_structures_mesh": -0.81, "parting_C2–H4_Å": 1.1, "forming_H4–O20_Å": 2.48, "bonded": "Rh to 3 Rh; C to 1 Rh (×3); O to 3 Rh"}, "top": {"eV_against_the_top_on_the_structures_mesh": 0.0, "parting_C2–H4_Å": 1.47, "forming_H4–O20_Å": 1.15, "bonded": "Rh to 3 Rh; O to 1 Rh; C to 1 Rh (×3); O to 3 Rh"}, "after": {"eV_against_the_top_on_the_structures_mesh": -0.09, "parting_C2–H4_Å": 1.94, "forming_H4–O20_Å": 1.0, "bonded": "Rh to 3 Rh; O to 1 Rh; C to 1 Rh (×3); O to 2 Rh"}}, "at_the_top": {"bonds_to_the_slab_Å": {"Rh1–Rh(s)": [2.53, 2.65, 2.85], "O7–Rh(s)": [2.23], "C8–Rh(s)": [2.22], "C16–Rh(s)": [1.96], "C18–Rh(s)": [2.01], "O20–Rh(s)": [2.03, 2.09, 2.17]}, "own_bonds_Å": {"C2–C6": 1.4, "Rh1–O7": 2.16, "C6–O7": 1.33, "C6–C8": 1.48, "C8–C10": 1.47, "C10–C11": 1.5, "Rh1–O15": 2.09, "C10–O15": 1.27, "Rh1–C16": 2.03, "C16–O17": 1.17, "Rh1–C18": 2.01, "C18–O19": 1.17, "H4–O20": 1.15}, "bader_charge_e": -0.8, "bader_charges_e": {"Rh1": 0.64, "C2": -0.14, "C6": 0.62, "O7": -1.06, "C8": -0.12, "C10": 0.81, "C11": 0.01, "O15": -1.08, "C16": 0.86, "O17": -1.06, "C18": 0.85, "O19": -1.05, "O20": -0.89}, "work_function_eV": {"the_layer_alone": 6.08, "with_it": 5.48}, "wavenumbers_cm-1": "889i 56 66 82 94 100 126 154 166 176 189 204 215 219 239 247 277 292 314 370 374 381 398 401 421 455 463 482 548 563 570 635 648 697 838 902 924 953 980 991 1000 1123 1143 1182 1260 1290 1336 1377 1394 1425 1474 1508 1827 1846 2933 3004 3017 3030 3058 3132", "to_the_nearest_spectators_Å": ["H13–O(l) 2.54", "H14–O(l) 2.77", "O20–O(l) 2.81"], "structure_Å": "Rh1 0.00 0.00 2.08; C2 -3.26 2.43 3.36; H3 -3.76 1.57 3.84; H4 -4.27 2.49 2.29; H5 -3.35 3.40 3.85; C6 -2.12 2.15 2.61; O7 -1.96 0.91 2.17; C8 -1.10 3.17 2.28; H9 -1.42 4.18 2.55; C10 0.24 2.89 2.82; C11 1.04 4.04 3.36; H12 0.77 4.15 4.42; H13 2.11 3.82 3.29; H14 0.80 4.98 2.85; O15 0.72 1.73 3.01; C16 -1.06 -1.72 1.96; O17 -1.44 -2.38 2.86; C18 1.79 -0.91 2.14; O19 2.54 -1.16 3.01; O20 -4.91 2.48 1.35; Rh(s) -0.99 -1.37 0.04; Rh(s) 1.72 -1.20 0.15; Rh(s) 0.35 1.05 -0.19; Rh(s) -2.30 1.02 -0.03; Rh(s) -0.92 3.34 0.07; Rh(s) -4.96 1.04 -0.09; Rh(s) -6.39 3.42 0.06; Rh(s) -3.62 3.37 -0.04; O(l) 2.95 2.58 1.24; O(l) 0.26 7.18 1.25; O(l) -7.72 2.62 1.26"}}, "notes": ["Some of the clean face's values are from a cell of another width."], "run_times": ["a search for a fragment's layers with the learned potential PET-MAD (133 atoms): 1,316 s on 16 vCPUs (AMD EPYC).", "anneals by molecular dynamics, and relaxations with a learned potential, and not DFT (108 atoms): 112 s on one shared H100.", "relaxations with a learned potential, and not DFT (108 atoms): 1 s on one shared H100.", "rev-vdW-DF2 relaxation of a slab in our DFT code, 4 runs (108 atoms): 73 to 109 s each on 16 vCPUs (AMD EPYC).", "rev-vdW-DF2 single point on a slab in our DFT code, with a search for lower electronic states, 3 runs (108 atoms): 47 to 1,023 s each on 16 vCPUs (AMD EPYC).", "a search for a fragment's poses with the learned potential PET-MAD (119 atoms): 940 s on 16 vCPUs (AMD EPYC).", "a search for a step's saddles with the learned potential PET-MAD, 2 runs (120 to 128 atoms): 1,011 to 1,572 s each on 16 vCPUs (AMD EPYC).", "a search for a fragment's poses among spectators with the learned potential PET-MAD (127 atoms): 1,226 s on 16 vCPUs (AMD EPYC).", "rev-vdW-DF2 search for a saddle and its ends in our DFT code, with the learned potential PET-MAD choosing the steps (128 atoms): 2,173 s on 16 vCPUs (AMD EPYC).", "r²SCAN+rVV10 single point on a slab in our DFT code, with a search for lower electronic states, 2 runs (108 to 128 atoms): 278 to 525 s each on 16 vCPUs (AMD EPYC).", "optB88-vdW single point on a slab in our DFT code, with a search for lower electronic states, 2 runs (108 to 128 atoms): 90 to 147 s each on 16 vCPUs (AMD EPYC).", "RPBE single point on a slab in our DFT code, with a search for lower electronic states, 2 runs (108 to 128 atoms): 76 to 124 s each on 16 vCPUs (AMD EPYC).", "a run of our DFT code that needed more memory (128 atoms): 1,037 s on 16 vCPUs (AMD EPYC).", "rev-vdW-DF2 single point on a slab in our DFT code, with a search for lower electronic states (128 atoms): 663 s on 32 vCPUs (AMD EPYC).", "rev-vdW-DF2 force constants of an adsorbate by finite differences in our DFT code, 4 runs (128 atoms): 995 to 1,376 s each on 16 vCPUs (AMD EPYC)."]}